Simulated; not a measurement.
{"formula": "C4H6AgN3O3S", "space_group": "P-1", "property": "effective masses", "method": {"name": "r²SCAN+rVV10 without spin–orbit coupling or phonons, as the bare bands' conductivity masses, averaged over each edge's carriers at 300 K", "program": "The DFT code and BoltzTraP2 26.3.1", "known_error": "We have no test on bands as narrow as its holes', whose masses depend strongly on the functional, and whose real carriers often hop as small polarons, while in our tests the electrons' masses of 12 semiconductors were 8% off HSE06's."}, "notes": ["A carrier's mass is the harmonic mean over directions.", "The distance to the next band is the least at one k-point, among the states within 0.1 eV of the edge.", "Values are capped at 50 mₑ. A heavier mass is only rough, and the interpolation's noise can make it far too light.", "Coordinates of k are in the reciprocal axes of the conventional cell.", "The remaining notes are on the crystal's structure and ground state.", "r²SCAN+rVV10 puts Cu's and Ag's filled d levels too high, so such a compound's gap is typically 0.6 to 1.1 eV too narrow, and can close."], "structure": {"cell": {"a": 6.699, "b": 7.77, "c": 8.573, "alpha": 99.92, "beta": 97.25, "gamma": 118.45}, "sites": [["Ag", "2i", 0.0277, 0.019, 0.3134], ["C", "2i", 0.2374, 0.6906, 0.7883], ["C", "2i", 0.2421, 0.7303, 0.626], ["C", "2i", 0.2851, 0.7606, 0.355], ["C", "2i", 0.3314, 0.7564, 0.1913], ["O", "2i", 0.1842, 0.3131, 0.9427], ["O", "2i", 0.2284, 0.0628, 0.9785], ["O", "2i", 0.2738, 0.2917, 0.1888], ["N", "2i", 0.1514, 0.8304, 0.5698], ["N", "2i", 0.1773, 0.8489, 0.4165], ["N", "2i", 0.2295, 0.2234, 0.0364], ["H", "2i", 0.0866, 0.6884, 0.8257], ["H", "2i", 0.2318, 0.5483, 0.7883], ["H", "2i", 0.2309, 0.6015, 0.1117], ["H", "2i", 0.2836, 0.8538, 0.1389], ["H", "2i", 0.3959, 0.8123, 0.8773], ["H", "2i", 0.5156, 0.808, 0.1966], ["S", "2i", 0.366, 0.6495, 0.4881]], "relaxed_in": "r²SCAN+rVV10", "starting_structure": "a measured one from the Crystallography Open Database"}, "values": {"electron_mass_mₑ": 1.9, "electron_masses_by_direction_mₑ": {"at 5° from [1−10]": 0.92, "at 8° from [110]": 2.3, "at 6° from the normal to the ab plane": 11}, "electron_density_of_states_mass_mₑ": 2.4, "effective_density_of_conduction_states_at_300_K_per_cm3": 9.1e+19, "conduction_bottom_at": "zone-boundary point k = (0.5, −0.5, 0)", "distance_to_the_next_conduction_band_eV": 0.58, "hole_mass_mₑ": 14, "hole_masses_by_direction_mₑ": {"at 7° from the normal to the ab plane": 7.0, "at 14° from b": 16, "at 16° from the normal to the bc plane": "over 50"}, "hole_density_of_states_mass_mₑ": 15, "effective_density_of_valence_states_at_300_K_per_cm3": 1.5e+21, "valence_top_at": "near k = (−0.24, 0.56, 0.28)", "distance_to_the_next_valence_band_eV": 0.01}, "ground_state": {"method": "r²SCAN+rVV10", "program": "dft", "energy_above_hull_meV_per_atom": 458, "magnetic_order": "none"}, "notes_on_the_results": {"notes": ["Holes, whose edge lies at a point near k = (−0.24, 0.56, 0.28): 6.99 mₑ at 7° from the normal to the ab plane, 15.9 at 14° from b and 97 at 16° from the normal to the bc plane, with a harmonic mean of 13.9. Their density-of-states mass, with all bands and valleys, is 15.3 mₑ. At the edge's own wavevector, the next band lies 0.13 eV lower. Among the states within 0.1 eV of the edge, that vertical distance falls to about 0.01 eV.", "The remaining notes are on the crystal's structure and ground state.", "Its volume ends 8% smaller than in the measured structure from which it began. The calculation leaves out thermal and zero-point expansion."]}, "run_times": {"this_property": ["r²SCAN+rVV10 single point with band energies, 6 runs (36 atoms, 36 k-points): from 7 s (bands at 1 k-point) to 36 s (bands at 320 k-points) on 16 vCPUs (AMD EPYC), summing to 2.4 min.", "BoltzTraP2, band interpolation and Boltzmann transport (36 atoms, 5 bands, 589 irreducible k-points): 9 s on 4 vCPUs (AMD EPYC).", "Together these used 38 vCPU-minutes."]}}